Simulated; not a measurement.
{"property": "migration barrier of a dopant or an impurity", "host": "ZnTe", "host_structure": "zinc-blende", "guest": "O", "defect": "interstitial O", "charge": 0, "unpaired_electrons": 0, "choice_of_charge": "A rough first look in r²SCAN tried the charges +2, 0 and −2, and set aside +2, for which it had no lowest form that held its carriers. This one was taken as the lowest of the rest over part of the gap. It needn't be the stable one at a given Fermi level.", "definition": "The highest point of the lowest path that was found on which the guest can travel without end in at least one direction, counted from the defect's lowest form (a form is a relaxed local minimum), at a fixed charge and spin. As for diffusion in equilibrium, the path needn't pass through that form, though a guest that starts there has to get out of it first. The guest may take a host atom's site while that atom stays beside it (within 3.3 Å for the lowest form, unless the path has a lower one, and about 4.7 Å on the way, or 0.3 Å more in the larger cell). It leaves out the energy to form the defect, and any trapping at others.", "method": "Plane-wave PAW DFT in our DFT code, on the host's r²SCAN lattice, with the supercell fixed and all atoms free. Forms were relaxed from many starts and joined by climbing-image elastic bands, in r²SCAN at 420 eV, in 64 sites with 2×2×2 k-points. The search then went on from its low forms and hops in 128 sites with one mean-value k-point. In all it took 56 relaxations and 32 bands in r²SCAN. r²SCAN's barrier is from single points on the deciding structures, at 520 eV with 2×2×2 k-points. HSE06's adds to each of those the change from r²SCAN to HSE06 in the 64-site cell, where both relaxed the forms and the bands. HSE06 had no search of its own. The barrier has no spin polarisation. Single points at 420 eV, with the searches' k-points, then tested the lowest form and the highest saddle against r²SCAN's triplet and, if that lay under 2.5 eV above, against a start with opposite spins. Warnings about magnetism can come from those. There is no zero-point, thermal, spin–orbit or added dispersion term.", "known_errors": "Against measured barriers of interstitials, r²SCAN missed 13 in covalent semiconductors, mostly silicon, by 0.11 eV on average (at worst 0.75 too low); 5 of H, Li and He in TiO₂, SnO₂ and In₂O₃ by 0.42 eV on average (at worst 1.15 too low); and 10 loosely measured ones, most in nitrides, by 0.43 eV on average (at worst 1.15 too low). HSE06 did about as well. None was of a halogen or in HfO₂, ZrO₂ or Al₂O₃, and a measured barrier can include trapping or be along a harder direction. The search can miss a lower form or path. A second one, with other random starts and twice the effort, moved 3 of 97 barriers by over 0.1 eV. VASP, on the same structures, came within 0.02 eV of 18 r²SCAN barriers of closed-shell defects in hosts with a gap, on average, and 0.11 at worst.", "migration_barrier_eV": {"r2SCAN": 0.88, "HSE06": 1.02}, "r2SCAN_barrier_is_for_travel": "in all three dimensions", "directions": {"about": "These are r²SCAN's as relaxed, and those by extent count from form A. Directions and planes are in the conventional cell, and stand for their equivalents, which together may span more dimensions than one path does. All but the lowest had a lighter search, and so are upper bounds.", "r2SCAN_barriers_by_extent_of_travel_eV": {"in all three dimensions": 0.83}}, "path": {"about": "Structures and energies here are r²SCAN's as relaxed, before the final single points, and energies count from form A. A letter stands for all of a form's copies by symmetry, and a hop may be taken either way. Up to five of the lowest forms are listed, with those on the path. Other atoms than those named may lie well off their sites. A hop's end can differ from its form's energy, since with few k-points the copies do, and since nearly alike structures count as one form.", "forms": {"A": {"r2SCAN_energy_eV": 0.0, "is": "O between the sites. Nearest to the guest are 1 Zn at 1.87 Å and 1 Te at 1.92 Å."}, "B": {"r2SCAN_energy_eV": -0.14, "is": "O between the sites. Nearest to the guest are 1 Zn at 1.87 Å and 1 Te at 1.92 Å."}}, "hops": [{"hop": 1, "between": ["A", "B"], "largest_moves": "O by 1.3 Å", "r2SCAN_energies_along_it_eV": [0.0, 0.16, 0.83, 0.37, -0.05, -0.08], "is_the_highest": true}, {"hop": 2, "between": ["B", "B"], "largest_moves": "O by 2.1 Å", "r2SCAN_energies_along_it_eV": [0.06, 0.04, 0.06, 0.15, 0.23, 0.07, -0.1, -0.14]}], "a_sequence_of_hops_that_repeats": [1, 2], "at_the_highest_saddle": "Nearest to the guest are 1 Zn at 1.87 Å and 2 Te at 2.27 to 2.29 Å."}, "r2SCAN_as_relaxed_by_sites_in_the_supercell_eV": {"64": 0.88, "128": 0.97, "64, for the larger cell's form and saddle": 0.88}, "structures": {"about": "The cells are the host's r²SCAN ones. The atoms are those within 4.5 Å of the guest, in Å from it, as r²SCAN relaxed them. The saddle needn't lie beside the lowest form.", "space_group": "F-43m (216)", "conventional_cell_ang": [[6.114, 0.0, 0.0], [0.0, 6.114, 0.0], [0.0, 0.0, 6.114]], "supercell_ang": [[0.0, 12.227, 12.227], [12.227, 0.0, 12.227], [12.227, 12.227, 0.0]], "lowest_form": ["O 0.00 0.00 0.00", "Zn -0.62 -1.61 0.74", "Te 1.38 0.36 -1.28", "Te -2.10 0.00 2.22", "Zn -0.37 1.72 -2.71", "Zn 2.82 1.70 0.50", "Te -1.90 3.04 -1.00", "Te -1.95 -3.05 -1.00", "Zn -3.43 1.52 0.55", "Te 1.11 3.03 2.03", "Te 1.13 -3.03 2.06", "Zn -0.43 1.52 3.57", "Zn 2.66 -1.60 -2.54", "Te -1.91 0.05 -4.06"], "highest_saddle": ["O 0.00 0.00 0.00", "Zn 0.01 -1.87 0.01", "Te 1.60 0.26 -1.59", "Te -1.61 0.26 1.61", "Zn 0.01 1.69 -3.08", "Zn 3.09 1.69 -0.01", "Zn -3.10 1.69 0.03", "Zn -0.02 1.69 3.11", "Te -1.59 -3.07 -1.58", "Te 1.59 -3.07 1.61", "Te -1.53 3.17 -1.51", "Te 1.52 3.16 1.54"]}, "warnings_in_any_run_including_those_set_aside": {"cutoff_below_recommended": "The cutoff of 420 eV is below the recommended 500 eV.", "lost_moment": "An atom or the cell lost its initial magnetic moment.", "changed_spin": "The magnetic moment of an atom or the cell changed by 0.2 Bohr magnetons between two SCF runs.", "neb_end_point": "The last end point has a residual force of 0.0989 eV/Å, so the barrier from this end point is underestimated."}, "run_times": ["a first look at one charge, with several r²SCAN relaxations side by side, in our DFT code (65 atoms): 1,558 s on 16 vCPUs (AMD EPYC).", "a stretch of the search, which is many r²SCAN relaxations and elastic bands, in our DFT code, 4 runs (65 to 129 atoms): 2,288 to 6,538 s each on 16 vCPUs (AMD EPYC).", "r²SCAN single point, in our DFT code, 2 runs (65 atoms): 96 to 114 s each on 16 vCPUs (AMD EPYC).", "r²SCAN single point, at the higher cutoff and on the finer mesh, in our DFT code, 3 runs (129 atoms): 236 to 272 s each on 16 vCPUs (AMD EPYC).", "relaxations in r²SCAN and then in HSE06, in our DFT code, 2 runs (65 atoms): 410 to 420 s each on 16 vCPUs (AMD EPYC).", "elastic bands in r²SCAN and then in HSE06, with their ends' relaxations, in our DFT code (65 atoms): 892 s on 32 vCPUs (AMD EPYC).", "HSE06 single point, in our DFT code (65 atoms): 393 s on 16 vCPUs (AMD EPYC).", "r²SCAN single points that test a closed shell against spin-polarised states, in our DFT code (129 atoms): 667 s on 16 vCPUs (AMD EPYC).", "r²SCAN and HSE06 single points that test a closed shell against spin-polarised states, in our DFT code, 2 runs (65 atoms): 1,589 to 2,140 s each on 16 vCPUs (AMD EPYC)."]}